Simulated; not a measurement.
{"formula": "Pd2CuAu3", "space_group": "Cmmm", "property": "relaxed structure and formation energy", "method": {"name": "r²SCAN", "program": "dft", "known_error": "On alloys and other crystals with few anions or none in our tests, it missed measured formation enthalpies by 0.05 eV per atom and volumes by 1.5% on average. Its competing phases and elements may have used any of our builds. Put on one zero, their energies agreed within 0.13 meV per atom in nine of ten, but about one magnetic run in fifty ended in another state."}, "notes": ["A learned potential took the relaxation's first steps, and DFT finished it. No distortion of lower symmetry was looked for, except any that an order of spins or orbitals brings, so the crystal may be unstable against one.", "The values with spin–orbit coupling rest on a further run, with no atom moved. All the others leave it out.", "The hull is built from a list of measured and predicted phases of these elements, in the same method. Most of those were relaxed by a learned potential and then loosely by DFT, which in a few left the potential's cell as it was.", "In our tests the cohesive energies of 22 transition metals missed by 0.4 eV per atom on average, and a compound carries its elements' errors in proportion.", "The states at the Fermi level are averaged over about 0.1 eV.", "A label such as Pd1 counts that element's sites, in the structure's order.", "The formation energy is relative to fcc Pd (ferromagnetic in r²SCAN, unlike the real metal; the moments lower that metal by about 10 meV per Pd atom), fcc Cu and fcc Au.", "Our list of phases has no other structure of this formula, so none was compared."], "values": {"formation_energy_eV_per_atom": -0.103, "energy_above_hull_meV_per_atom": 20, "cohesive_energy_eV_per_atom": 3.83, "band_gap_eV": 0.0, "states_at_fermi_level_per_eV_per_atom": 0.37, "unenhanced_sommerfeld_coefficient_mJ_per_K2_per_mol_of_atoms": 0.87, "density_g_per_cm3": 15.34, "volume_Å3_per_atom": 15.65, "magnetic_order": "none", "formation_energy_with_spin_orbit_eV_per_atom": -0.113, "band_gap_with_spin_orbit_eV": 0.0, "states_at_fermi_level_with_spin_orbit_per_eV_per_atom": 0.37, "dimensions_of_bonding": 3, "is_polar": false, "nearest_neighbours_Å": {"Cu–Au": 2.72, "Pd–Au": 2.75}, "neighbours": {"Pd1": "8 Au (4 at 2.81 and 4 at 2.86 Å) and 4 Pd at 2.87 Å [cuboctahedron]", "Pd2": "8 Au (4 at 2.75 and 4 at 2.76 Å) and 4 Cu at 2.84 Å [cuboctahedron]", "Pd3": "8 Au (2 at 2.81, 2 at 2.82 and 4 at 2.84 Å) and 4 Pd (2 at 2.85 and 2 at 2.87 Å) [cuboctahedron]", "Cu": "8 Au (2 at 2.72, 4 at 2.73 and 2 at 2.74 Å), 2 Pd at 2.84 Å and 2 Cu at 2.90 Å [cuboctahedron]", "Au1": "2 Cu at 2.74 Å, 6 Pd (2 at 2.76 and 4 at 2.81 Å) and 4 Au at 2.88 Å [cuboctahedron]", "Au2": "3 Cu (1 at 2.72 and 2 at 2.73 Å), 5 Pd at 2.75 to 2.86 Å and 4 Au (2 at 2.82 and 2 at 2.88 Å) [cuboctahedron]"}, "lowest_mixture_of_other_formulas": [{"formula": "Pd3Cu2Au3", "space_group": "Immm", "share_of_atoms": 0.6, "formation_energy_eV_per_atom": -0.138, "structure_is_from": "OQMD"}, {"formula": "Pd3Au8", "space_group": "C2/m", "share_of_atoms": 0.367, "formation_energy_eV_per_atom": -0.099, "structure_is_from": "Alexandria"}, {"formula": "PdCu2Au", "space_group": "I4/mmm", "share_of_atoms": 0.033, "formation_energy_eV_per_atom": -0.14, "structure_is_from": "OQMD"}], "energy_above_that_mixture_meV_per_atom": 20}, "structure": {"cell": {"a": 4.047, "b": 12.139, "c": 7.644}, "sites": [["Pd", "2a", 0, 0, 0], ["Pd", "2d", 0, 0, 0.5], ["Pd", "4i", 0, 0.3329, 0], ["Cu", "4j", 0, 0.3354, 0.5], ["Au", "4l", 0, 0.5, 0.2542], ["Au", "8n", 0, 0.1692, 0.2613]], "relaxed_in": "r²SCAN", "before_relaxation": {"source": "a calculated one from the Alexandria database", "space_group": "Cmmm", "cell": {"a": 4.075, "b": 12.085, "c": 7.908}, "sites": [["Pd", "2a", 0, 0, 0], ["Pd", "2d", 0, 0, 0.5], ["Pd", "4i", 0, 0.333, 0], ["Cu", "4j", 0, 0.3347, 0.5], ["Au", "4l", 0, 0.5, 0.2544], ["Au", "8n", 0, 0.1688, 0.2596]]}}, "notes_on_the_results": {"notes": ["No lower state came from starting with parallel spins."]}, "run_times": {"relaxation_and_ground_state": ["The learned potential PET-MAD, first guess at the structure, which DFT may not use (12 atoms): 15 s on 4 vCPUs (AMD EPYC).", "r²SCAN single point, 4 runs (12 atoms): from 16 s (162 k-points, light settings) to 29 s (162 k-points, spin-polarised, light settings) on 4 vCPUs (Intel Xeon), summing to 93 s.", "r²SCAN single point (12 atoms, 480 k-points): 6 s on 16 vCPUs (AMD EPYC).", "r²SCAN relaxation (12 atoms, 216 k-points, 5 steps): 39 s on 16 vCPUs (Intel Xeon).", "r²SCAN single point with band energies (12 atoms, 240 k-points, bands at 217 k-points): 25 s on 16 vCPUs (Intel Xeon).", "r²SCAN single point with density of states (12 atoms, 96 k-points, 768-point k-mesh for the density of states): 12 s on 16 vCPUs (Intel Xeon).", "r²SCAN+SOC single point with density of states (12 atoms, 96 k-points, 768-point k-mesh for the density of states): 25 s on 16 vCPUs (AMD EPYC).", "Together these used 36 vCPU-minutes."]}}